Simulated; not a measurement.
{"formula": "La6YMg2", "space_group": "Fmmm", "property": "magnetic ground state among collinear orders", "method": {"name": "r²SCAN", "program": "dft", "known_error": "On metals with no moment on V to Ni or in an f shell in our tests, it told rightly whether a magnet has a net moment or is an antiferromagnet in 4 of 7, gave moments to 7 of 18 that have no magnetic order, and made weak magnets' moments several times too large. Its competing phases and elements may have used any of our builds. Put on one zero, their energies agreed within 0.13 meV per atom in nine of ten, but about one magnetic run in fifty ended in another state."}, "notes": ["The moments are spins alone, and a site's is that within a sphere whose radius is about 0.4 of its atom's shortest bond.", "A label such as La1 counts that element's sites, in the structure's order."], "caution": "Some of these results are doubtful; see the notes after them.", "structure": {"cell": {"a": 5.75, "b": 12.48, "c": 17.481}, "sites": [["La", "8h", 0, 0.3367, 0], ["La", "16m", 0, 0.1511, 0.1735], ["Y", "4a", 0, 0, 0], ["Mg", "8i", 0, 0, 0.3431]], "relaxed_in": "r²SCAN", "starting_structure": "a calculated one from the Alexandria database"}, "values": {"magnetic_order": "ferrimagnetic", "kind_of_order_is_decided_in_this_method": false, "net_moment_μB_per_formula_unit": 1.43, "magnetisation_T": 0.053, "site_moments_μB": {"La1": 0.13, "La2": 0.15, "Y": -0.21, "Mg": -0.03}, "spin_polarisation_at_fermi_level_percent": -16, "list_of_orders": [{"order": "parallel spins (0.1 μB on Y)", "energy_meV_per_magnetic_atom": 0}, {"order": "parallel spins (0.3 μB on Y)", "energy_meV_per_magnetic_atom": 1.2}, {"order": "the ground state's order (spins opposed in all of the La1–Y pairs at 3.52 Å and all of the La2–Y pairs at 3.57 Å)", "energy_meV_per_magnetic_atom": 1.5}]}, "ground_state": {"method": "r²SCAN", "program": "dft", "energy_above_hull_meV_per_atom": 59}, "notes_on_the_results": {"notes": ["By their coarse meshes of k-points, the list's energies can be several meV off.", "The polarisation is averaged over about 0.1 eV, and is negative since it favours the minority spin.", "The magnetic order is undecided, since the lowest states are too close to rank with confidence. The values are for one of them. Spins are opposed in all of the La1–Y pairs at 3.52 Å and in all of the La2–Y pairs at 3.57 Å. DFT often gives a metal weak moments that the real one lacks, so this one's may not be real.", "This is the lowest state found from 26 collinear starts. The list's distances and energies, per La or Y atom, are from rougher runs with fewer k-points, on the structure relaxed from parallel spins. With the full k-points, and relaxed only where that promised a gain, the best other state (spins opposed in all of the La2–Y pairs at 3.57 Å) lies within 0.1 meV per La or Y atom of it. The list leaves out further states, from +8.0 up."]}}